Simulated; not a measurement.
{"formula": "Ba4MnTa3O12", "space_group": "Im-3m", "property": "optical response and colour of a metal", "method": {"name": "r²SCAN+U (U = 1.7 eV on Mn)", "program": "dft", "known_error": "In our tests on 21 metals, its reflectance near 633 nm missed the measured one by 4 percentage points in the median, but by 19 to 28 in copper, TiN and AuAl₂, and in an earlier test by 38 in VN."}, "notes": ["The spectrum is that of independent particles, without local fields or spin–orbit coupling. The free electrons' damping isn't calculated, but taken as 0.1 eV. The transitions between bands are smeared by 0.1 eV, and their lifetimes, which would smooth peaks and dips, are left out.", "A reflectance is a flat surface's at normal incidence, and the colour is that of its mirror reflection in daylight. They and ε are means over polarisations. The film is free-standing and has that mean ε, and the sunlight is AM1.5G. The sphere is far smaller than the wavelength, and a value for a range is a mean over photon energy.", "These are the figures of the magnetic order that is given, and can change much with that order. The plasma energy and colour can be far off if the moments are false.", "The lowest plasmon is taken as the first energy at which ε₁ rises through zero with an ε₂ under 2, or under 5 if that zero is sharp. The strongest peak of energy loss can lie far higher.", "The remaining notes are on the crystal's structure and ground state.", "r²SCAN+U can choose the wrong magnetic order, or give one to a crystal that really has none."], "caution": "The crystal's structure or ground state is in some doubt; see the notes after the results.", "structure": {"cell": {"a": 8.232}, "sites": [["Ba", "8c", 0.25, 0.25, 0.25], ["Mn", "2a", 0, 0, 0], ["Ta", "6b", 0, 0.5, 0.5], ["O", "12d", 0.25, 0, 0.5], ["O", "12e", 0.2637, 0, 0]], "relaxed_in": "r²SCAN+U (U = 1.7 eV on Mn)", "starting_structure": "a calculated one from the Alexandria database"}, "values": {"unscreened_plasma_energy_of_free_electrons_eV": 1.96, "lowest_plasmon_eV": 0.93, "interband_onset_eV": null, "width_of_clear_window_above_plasmon_eV": 2.96, "reflectance_percent": {"450 nm": 13, "550 nm": 10, "633 nm": 10, "650 nm": 10}, "permittivity_at_633_nm": {"ε1": 3.6, "ε2": 0.49}, "interband_ε2": {"0.5 eV": 0.51, "0.75 eV": 0.0, "1 eV": 0.01, "1.25 eV": 0.35, "1.5 eV": 0.95, "2 eV": 0.46, "3 eV": 0.08, "5 eV": 3.1}, "colour_CIELAB": {"L*": 39, "a*": 1, "b*": -5, "C*": 5}, "sunlight_absorbed_by_an_opaque_piece_percent": 83, "daylight_through_a_10_nm_film_percent": 93, "absorption_of_a_small_sphere_in_water_um2_per_um3": {"400 to 700 nm": 1.4, "700 to 1350 nm": 2.7}, "mean_interband_ε2_from_800_to_2500_nm": 0.28}, "ground_state": {"method": "r²SCAN+U", "program": "dft", "energy_above_hull_meV_per_atom": 42, "magnetic_order": "ferromagnetic"}, "notes_on_the_results": {"notes": ["With the transitions between bands, the lowest plasmon lies at 0.93 eV, where the mean ε₁ rises through zero and ε₂, with the free electrons' part, is 0.48.", "Up to 8 eV, the mean ε₂ of the transitions between bands has local peaks of 0.95 at 1.5 eV, 2.9 at 4.1 eV and 6.1 at 6.0 eV. It is already over 1 at 0.3 eV, the lowest energy that is looked at, so no onset is given. But it falls under 1 higher up. Counting only energies below 5 eV, it stays there longest from 0.44 eV, and that stretch ends at 3.89 eV. It stays under 1 from the plasmon up to 3.89 eV, which is a clear window of 2.96 eV.", "Between 0.5 and 5 eV, a small sphere of it in water absorbs with its most prominent peak at 0.73 eV, where its cross-section for each volume is 76 μm² per μm³ and ε is −3.3 + 0.98i. The sphere's plasmon needs ε₁ near −3.5 and a small ε₂.", "The remaining notes are on the crystal's structure and ground state.", "The lowest calculated mixture of competing phases rests on the fitted energy of Mn, with which that metal's compounds are usually off by 0.1 eV for each of its atoms, and seldom by over 0.3. Alloys and other metal-rich compounds of Mn are left out in r²SCAN+U, and one of them might lower the mixture.", "The Mn ions lie on a symmetry axis and, by a rough count from the net moment, may have their d level partly filled. Uniform strains that split it led to no clearly lower state, but no run started from a Jahn–Teller distortion that alternates from ion to ion. So r²SCAN+U could have missed a gap that needs such a distortion, or an order of the orbitals or charges.", "The ground state's Fermi level lies about 0.5 eV above a gap of about 1.1 eV, with 1 electron between them for every 20 atoms.", "The crystal comes out as a metal with its U, which suits insulators: a U favours moments, and an order of charges or orbitals that would open a gap can be missed."]}, "run_times": {"this_property": ["r²SCAN+U single point with independent-particle optics (20 atoms, 8×8×8 k-mesh, 212 bands, k·p interpolation between the k-points, spin-polarised): 71 s on 16 vCPUs (Intel Xeon)."]}}